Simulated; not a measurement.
{"formula": "SrCaGa2Si2", "space_group": "P6_3/mmc", "property": "electron–phonon coupling and superconductivity", "method": {"name": "Harmonic phonons and their coupling to the electrons by linear response in r²SCAN, without spin–orbit coupling, and then the isotropic Eliashberg equations, with an assumed μ* of 0.13, the conventional value (arXiv:cond-mat/9604124), which we take at the phonons' root mean square energy", "program": "dft", "known_error": "In our tests on 39 superconductors it gave 0.3 to 5.5 times the measured transition temperature, and typically 1.3 times, on 20 its λ was typically 1.5 times the value inferred from experiment, and a few metals that hardly superconduct, or don't, got transitions of up to 12 K."}, "notes": ["The mesh of phonons stands for a supercell 12 Å wide. The electrons' smearing of 0.4 eV, with which the phonons were calculated, can hide a weak charge-density wave. For the sums over the Fermi surface, the phonons and their coupling were interpolated onto a much denser mesh.", "Our own script gets the gap at 0 K, which is Δ and not 2Δ, from the isotropic transition by Mitrović's fit, the coherence length from that gap, and the penetration depth from λ and the plasma energy, as means over directions for a crystal without defects."], "values": {"electron_phonon_coupling_lambda": 1.08, "lambda_by_the_element_that_moves": {"Sr": 0.11, "Ca": 0.12, "Ga": 0.7, "Si": 0.15}, "three_lowest_branches_share_of_lambda_percent": 49, "most_strongly_coupled_share_of_the_zone_that_gives_half_of_lambda_percent": 42, "superconducting_temperature_K": 7.9, "superconducting_temperature_at_other_mu_star_K": {"0.10": 9.3, "0.16": 6.6}, "superconducting_temperature_anisotropic_K": 8.9, "superconducting_temperature_by_mcmillans_formula_K": 8.1, "superconducting_temperature_by_allen_and_dynes_formula_K": 8.7, "superconducting_gap_meV": 1.3, "gap_spread_percent": 67, "london_penetration_depth_nm": 91, "coherence_length_nm": 34, "sommerfeld_coefficient_with_phonon_enhancement_mJ_per_K2_per_mol_of_formula_units": 13, "states_of_both_spins_at_fermi_level_per_eV_per_atom": 0.43, "plasma_energy_eV": 3.1, "root_mean_square_fermi_speed_1e6_m_per_s": 0.45, "coupling_weighted_logarithmic_mean_phonon_energy_meV": 10, "coupling_weighted_root_mean_square_phonon_energy_meV": 15, "lambda_times_mean_square_phonon_energy_meV2": 240, "phonon_energy_below_which_half_of_lambda_lies_meV": 8.4, "highest_phonon_energy_meV": 44}, "structure": {"cell": {"a": 4.15, "c": 18.243}, "sites": [["Sr", "2a", 0, 0, 0], ["Ca", "2b", 0, 0, 0.25], ["Ga", "4f", "1/3", "2/3", 0.1468], ["Si", "4f", "1/3", "2/3", 0.6207]], "relaxed_in": "r²SCAN", "starting_structure": "a calculated one from the Open Quantum Materials Database"}, "ground_state": {"method": "r²SCAN", "program": "dft", "energy_above_hull_meV_per_atom": 0, "magnetic_order": "none"}, "notes_on_the_results": {"notes": ["The anisotropic transition temperature is from equations that let the gap vary over the Fermi surface, and follow the density of states away from the Fermi level. At a quarter of that temperature, the middle 90% of the states at the Fermi level have gaps of 0.93 to 1.87 meV, a spread of 67% of their mean.", "With an eighth of the points on the mesh for the Fermi surface, λ comes out within 1%, and the transition within 0.1 K. The full mesh's density of states is within 3% of the converged one. The phonons' own mesh wasn't refined. The phonons were calculated directly at none of the wavevectors that would double the primitive cell, so an instability there could be missed."]}, "run_times": {"this_property": ["r²SCAN single point, 2 runs (12 atoms): 11 s (72 k-points) and 23 s (432 k-points) on 4 vCPUs (Intel Xeon).", "r²SCAN relaxation (12 atoms, 162 k-points, 2 steps): 10 s on 16 vCPUs (Intel Xeon).", "r²SCAN DFPT electron–phonon coupling with its ground state, Boltzmann resistivity and Eliashberg equations (12 atoms, 243 k-points, 9-point q-mesh, 4,608-point fine k- and q-mesh): 33 min on 60 vCPUs (Intel Xeon).", "Together these used 34 vCPU-hours."]}}